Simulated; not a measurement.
{"material": "bilayer Mn₂SbTe₂", "family": "van der Waals bilayers", "design": {"layer": "Mn2SbTe2"}, "joint": "bilayer Mn₂SbTe₂", "method": "Two layers in vacuum, at 0 K, with their atoms and lattice relaxed in r²SCAN+rVV10 (PAW, 500 eV, and 700 eV for the lattice). They are also pressed up to 1.2 Å closer and relaxed again, and the lower minimum is kept. Stiffnesses are those between the layers' centres of mass, with each plane of atoms free to move as a whole, and that for shear is the mean of two directions. The parted layers keep the joint's lattice. Where a crystal has two unlike gaps that alternate, only one is calculated. Band gaps are found on a k-mesh, where any spin–orbit shift is r²SCAN's, and any shift to HSE06 is interpolated from a mesh that may be coarser. Energies and forces have no spin–orbit coupling or dipole correction. No other stacking, magnetic order or charge-density wave is sought.", "check_against_measurements": {"summary": "Against the shear modes of few-layer graphene, hBN and 18 stacks of chalcogenides, measured by Raman scattering or pump and probe, the mean shear stiffness was 38% off in a change between two of them, and it met the check's bar only without Bi₂Te₃ (Zhao et al., 2014), which had been set aside beforehand. It was too low in every case, and by 26 to 62% in the tellurides, among them MnBi₂Te₄ (Bartram et al., 2022), the only magnet or ternary, and one crystal's softer direction was threefold off (Froehlicher et al., 2017). Against breathing modes the normal stiffness was too low in 17 of 20 crystals, and most of its error is from Bi₂Te₃ and MnBi₂Te₄, whose measurements others contradict. The gap was 0.15 Å wider on average than 26 bulk crystals' (Crystallography Open Database), or 0.08 Å without the four whose outermost atoms are pnictogens. The work of separation missed its bar, and at 0.19 J/m² off in a change did no better than predicting none.", "properties": {"shear stiffness": {"bar": "met", "least_change_taken_as_resolved": "40%"}, "normal stiffness": {"bar": "missed, with an error in a change of 76% on all 20 crystals, against a bar of 28%, and 104% for predicting no change", "least_change_taken_as_resolved": "80%"}, "gap between the layers": {"bar": "missed, with an error in a change of 0.33 Å, against a bar of 0.15, and 0.64 for predicting no change", "least_change_taken_as_resolved": "0.35 Å"}}, "failed": {"work of separation": "an error in a change of 0.19 J/m², against a bar of 0.10 and 0.19 for predicting no change"}}, "start": "The layers began as they lie in a library's structure of the crystal, which a learned potential had relaxed. The library doesn't list that structure as measured. Their gap began at 3.11 Å. Once relaxed, they were pressed 1.2 Å closer and relaxed again, which led to the same energy, within 0.002 J/m².", "spins": "The spins began parallel. The cell's moment is 14.71 μB.", "k_mesh": [15, 15], "values": {"normal_stiffness_GPa_per_nm": 56.7, "breathing_mode_per_cm": 23.7, "breathing_mode_share_of_rigid_motion": 0.99, "shear_stiffness_GPa_per_nm": 14.1, "shear_modes_per_cm": [11.9, 11.9], "gap_between_outermost_nuclei_angstrom": 3.051, "nearest_atoms": "Te–Te", "nearest_distance_angstrom": 3.85, "work_of_separation_J_per_m2": 0.428, "rigid_pull_angstrom_and_J_per_m2": [[-0.3635, 0.0579], [-0.1835, 0.0128], [-0.0035, 0.0], [0.1765, 0.009], [0.3565, 0.0321], [0.5365, 0.063], [0.7165, 0.0975], [0.8965, 0.1325], [1.0765, 0.1663]], "one_layer_as_it_lies_in_the_joint": {"method": "r²SCAN+rVV10 without spin–orbit coupling", "band_gap_eV": 0}, "bilayer": {"method": "r²SCAN+rVV10 without spin–orbit coupling", "band_gap_eV": 0}}, "structure_before_relaxing": {"lattice_angstrom": [[4.1129, 0.0, 0.0], [-2.0565, 3.5619, 0.0], [0.0, 0.0, 29.16]], "symbols": ["Mn", "Sb", "Mn", "Te", "Te", "Mn", "Te", "Sb", "Mn", "Te"], "positions_angstrom": [[0.0, 0.0, 8.79], [0.0, 2.375, 10.257], [0.0, 0.0, 11.724], [2.056, 1.187, 7.488], [2.056, 1.187, 13.026], [0.0, 0.0, 17.436], [0.0, 2.375, 16.134], [2.056, 1.187, 18.903], [0.0, 0.0, 20.37], [0.0, 2.375, 21.672]], "layer": [0, 0, 0, 0, 0, 1, 1, 1, 1, 1]}, "structure": {"lattice_angstrom": [[4.0789, 0.0, 0.0], [-2.0394, 3.5324, 0.0], [0.0, 0.0, 29.16]], "symbols": ["Mn", "Sb", "Mn", "Te", "Te", "Mn", "Te", "Sb", "Mn", "Te"], "positions_angstrom": [[0.0, 0.0, 8.671], [0.0, 2.355, 10.212], [0.0, 0.0, 11.731], [2.039, 1.177, 7.355], [2.039, 1.177, 13.056], [0.0, 0.0, 17.433], [0.0, 2.355, 16.107], [2.039, 1.177, 18.952], [0.0, 0.0, 20.493], [0.0, 2.355, 21.809]], "layer": [0, 0, 0, 0, 0, 1, 1, 1, 1, 1]}, "run_times": ["r²SCAN+rVV10 relaxation of the lattice in the DFT code, 2 runs (10 atoms): 59 to 191 s each on 16 vCPUs (AMD EPYC).", "r²SCAN+rVV10 relaxation, 3 runs (5 to 10 atoms): 10 to 63 s each on 16 vCPUs (AMD EPYC, Intel Xeon).", "r²SCAN+rVV10 single points, 35 runs (10 atoms): 19 to 304 s each on 16 vCPUs (AMD EPYC, Intel Xeon).", "r²SCAN+rVV10 band edges, 2 runs (5 to 10 atoms): 15 to 63 s each on 16 vCPUs (AMD EPYC, Intel Xeon)."]}